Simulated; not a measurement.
{"formula": "Y2Au4Al", "space_group": "R-3m", "property": "plasma frequency and Fermi velocity", "method": {"name": "r²SCAN", "program": "The DFT code and BoltzTraP2 26.3.1", "known_error": "In our tests on 28 metals, its plasma frequencies missed the measured ones by 13% in the median and were mostly too high, most of all in the magnets Fe and FeSn, at 1.7 and 2.6 times the measured."}, "notes": ["BoltzTraP2 interpolated the bands from 1008 irreducible k-points. The sums over the Fermi surface are at 300 K, without spin–orbit coupling. The plasma frequency is Drude's, unscreened. All electrons are taken to have one mean free path λ, which isn't calculated. Correlations that make electrons heavier are left out."], "structure": {"cell": {"a": 4.486, "c": 25.527}, "sites": [["Y", "6c", 0, 0, 0.425], ["Au", "6c", 0, 0, 0.1854], ["Au", "6c", 0, 0, 0.3035], ["Al", "3a", 0, 0, 0]], "relaxed_in": "r²SCAN", "starting_structure": "a calculated one from the Alexandria database"}, "values": {"plasma_frequency_eV": 3.85, "rms_fermi_velocity_1e5_m_per_s": 5.27, "resistivity_times_mean_free_path_1e-16_ohm_m2": 20.2, "lowest_plasma_frequency_eV": 3.31, "highest_plasma_frequency_eV": 4.1, "resistivity_times_mean_free_path_along_best_axis_1e-16_ohm_m2": 19.1, "resistivity_times_mean_free_path_along_worst_axis_1e-16_ohm_m2": 22.7}, "ground_state": {"method": "r²SCAN", "program": "dft", "energy_above_hull_meV_per_atom": 76, "magnetic_order": "none"}, "notes_on_the_results": {"notes": ["The plasma frequency is 4.10 eV in the ab plane and 3.31 along c, with a root mean square of 3.85. On their own k-mesh, these sums have 0.43 states per eV and atom at the Fermi level.", "The resistivity times λ is 19.1 × 10⁻¹⁶ Ω m² in the ab plane and 22.7 along c, with a harmonic mean of 20.2."]}, "run_times": {"this_property": ["r²SCAN single point with band energies, 2 runs (7 atoms, 392 k-points): 13 s (bands at 66 k-points) and 19 s (bands at 144 k-points) on 4 vCPUs (Intel Xeon).", "r²SCAN single point with band energies, 5 runs (7 atoms, 392 k-points): from 10 s (bands at 320 k-points) to 18 s (bands at 1,008 k-points) on 16 vCPUs, summing to 68 s.", "BoltzTraP2, band interpolation and Boltzmann transport, 4 runs (7 atoms, 6 bands): from 5 s (66 irreducible k-points) to 10 s (1,008 irreducible k-points) on 4 vCPUs (AMD EPYC), summing to 28 s.", "Together these used 22 vCPU-minutes."]}}